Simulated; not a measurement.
{"formula": "KSrMn2Br8", "space_group": "P-3", "property": "relaxed structure and formation energy", "method": {"name": "r²SCAN+U+rVV10 (U = 1.7 eV on Mn)", "program": "dft", "known_error": "On oxides and halides with a U in our tests, it missed measured formation enthalpies by 0.03 eV per atom and volumes by 2% on average. Its competing phases and elements may have used any of our builds. Put on one zero, their energies agreed within 0.13 meV per atom in nine of ten, but about one magnetic run in fifty ended in another state."}, "notes": ["A learned potential took the relaxation's first steps, and DFT finished it. No distortion of lower symmetry was looked for, except any that an order of spins or orbitals brings, so the crystal may be unstable against one.", "The hull is built from a list of measured and predicted phases of these elements, in the same method. Most of those were relaxed by a learned potential and then loosely by DFT, which in a few left the potential's cell as it was.", "The energies of the metals with a U, and of O₂, F₂ and Cl₂, each have a shift that is fitted to measured formation enthalpies.", "The states at the Fermi level are averaged over about 0.1 eV.", "A label such as Br1 counts that element's sites, in the structure's order.", "The formation energy is relative to bcc K, fcc Sr (ferromagnetic in r²SCAN+rVV10, unlike the real metal; the moments lower that metal by about 8 meV per Sr atom), Mn's fitted energy and solid Br₂.", "Our list of phases has no other structure of this formula, so none was compared.", "r²SCAN+U+rVV10 can choose the wrong magnetic order, or give one to a crystal that really has none."], "caution": "Some of these results are doubtful; see the notes after them.", "structure": {"cell": {"a": 6.81, "c": 10.145}, "sites": [["K", "1a", 0, 0, 0], ["Sr", "1b", 0, 0, 0.5], ["Mn", "2d", "1/3", "2/3", 0.2359], ["Br", "2d", "1/3", "2/3", -0.0048], ["Br", "6g", -0.0207, 0.3277, 0.3084]], "relaxed_in": "r²SCAN+U+rVV10 (U = 1.7 eV on Mn)", "before_relaxation": {"source": "a calculated one from the Alexandria database", "space_group": "P-3", "cell": {"a": 7.097, "c": 10.191}, "sites": [["K", "1a", 0, 0, 0], ["Sr", "1b", 0, 0, 0.5], ["Mn", "2d", "1/3", "2/3", 0.2416], ["Br", "2d", "1/3", "2/3", 0.008], ["Br", "6g", 0.0002, 0.3334, 0.3076]]}}, "values": {"formation_energy_eV_per_atom": -1.428, "energy_above_hull_meV_per_atom": 152, "band_gap_eV": 0.0, "states_at_fermi_level_per_eV_per_atom": 0.8, "unenhanced_sommerfeld_coefficient_mJ_per_K2_per_mol_of_atoms": 1.89, "density_g_per_cm3": 3.57, "volume_Å3_per_atom": 33.95, "magnetic_order": "ferromagnetic", "kind_of_order_is_decided_in_this_method": false, "net_moment_μB_per_formula_unit": 9.0, "dimensions_of_bonding": 3, "is_polar": false, "nearest_neighbours_Å": {"Mn–Br": 2.44, "Sr–Br": 3.02, "K–Br": 3.89}, "neighbours": {"K": "12 Br (6 at 3.89 and 6 at 3.93 Å) [KBr₁₂ cuboctahedron]", "Sr": "6 Br at 3.02 Å [SrBr₆ octahedron, angles 83 to 97°]", "Mn": "4 Br (1 at 2.44 and 3 at 2.47 Å) [MnBr₄ tetrahedron]", "Br1": "1 Mn at 2.44 Å and 3 K at 3.93 Å", "Br2": "1 Mn at 2.47 Å, 1 Sr at 3.02 Å and 1 K at 3.89 Å"}, "lowest_mixture_of_other_formulas": [{"formula": "MnBr2", "space_group": "P-3m1", "share_of_atoms": 0.5, "formation_energy_eV_per_atom": -1.259, "structure_is_from": "the Materials Project"}, {"formula": "KSr2Br5", "space_group": "P2_1/c", "share_of_atoms": 0.333, "formation_energy_eV_per_atom": -2.334, "structure_is_from": "the Materials Project"}, {"formula": "KBr3", "space_group": "Pnma", "share_of_atoms": 0.167, "formation_energy_eV_per_atom": -1.036, "structure_is_by_analogy": true}], "energy_above_that_mixture_meV_per_atom": 152}, "notes_on_the_results": {"notes": ["Through its 6 Br, Sr shares corners with 6 Mn. Through its 4 Br, Mn shares corners with 3 Sr. That count leaves out K.", "The magnetic order is undecided, since the lowest states are too close to rank with confidence.", "Occupations of the d shells' natural orbitals, out of 1 for each spin, with U = 1.7 eV on Mn: Mn, majority 1.00 × 2, 0.98, 0.97 × 2 and minority 0.09 × 3, 0.04 × 2.", "The electrons with a U may settle in several states, and this is the lowest that a search found in this cell.", "Its Fermi level lies about 0.1 eV below a gap of about 4.0 eV, with 1 hole between them for every 12 atoms.", "The crystal comes out as a metal with its U, which suits insulators: a U favours moments, and an order of charges or orbitals that would open a gap can be missed."]}, "run_times": {"relaxation_and_ground_state": ["The learned potential PET-OMat, first guess at the structure, which DFT may not use (12 atoms): 11 s on 4 vCPUs (AMD EPYC).", "r²SCAN+U+rVV10 single point, 7 runs (12 atoms, spin-polarised): from 10 s (18 k-points, light settings) to 47 s (48 k-points, light settings) on 4 vCPUs (Intel Xeon), summing to 2.9 min.", "r²SCAN+U+rVV10 single point, 11 runs (spin-polarised, light settings): from 7 s (12 atoms, 192 k-points) to 91 s (48 atoms, 48 k-points) on 16 vCPUs, summing to 4.1 min.", "r²SCAN+U+rVV10 search for the lowest filling of the orbitals, 2 runs (12 atoms, 9 k-points, spin-polarised, light settings): 26 to 32 s each on 4 vCPUs (Intel Xeon).", "r²SCAN+U+rVV10 relaxation, 3 runs (spin-polarised): from 23 s (12 atoms, 81 k-points, 8 steps) to 1.7 min (24 atoms, 144 k-points, 5 steps) on 16 vCPUs (Intel Xeon), summing to 2.9 min.", "r²SCAN+U+rVV10 single point with band energies, 2 runs (12 atoms, 288 k-points, spin-polarised): 10 s (bands at 14 k-points) and 34 s (bands at 116 k-points) on 16 vCPUs.", "Together these used 2.3 vCPU-hours."]}}